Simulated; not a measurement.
{"material": "amorphous Hf₅₂Ti₄₈ oxide", "nominal_atomic_percent": {"Hf": 17.33, "O": 66.67, "Ti": 16.0}, "how_its_cells_were_made": "The learned potential PET-MAD-S 1.6 cooled 6 melts of about 100 atoms (starting temperature 3800 to 4100 K) at 85 to 91 K/ps, with its pressure corrected to DFT's, to 45% of their starting temperature, and then to 300 K in a few ps. VASP, in r²SCAN+rVV10 without spin, then relaxed each glass's atoms and volume at 0 K. Springs kept the hot anions from pairing. So fast a quench leaves more disorder than a real glass has, and the composition may really crystallise or unmix.", "cell": "Number 6 of 6. One cell's values scatter about the glass's.", "atoms_in_the_cell": {"Hf": 18, "O": 68, "Ti": 16}, "structure": {"method": "A learned potential's quench, last relaxed in r²SCAN+rVV10 by our DFT code.", "cubic_cell_side_angstrom": 10.584, "positions_angstrom": {"Hf": [[7.85, 2.24, 7.47], [1.74, 1.23, 9.14], [6.13, 6.35, 2.73], [7.24, 7.48, 10.04], [3.31, 4.28, 4.82], [1.0, 2.22, 6.33], [1.39, 8.92, 3.97], [4.48, 0.8, 0.15], [0.59, 8.29, 10.21], [3.44, 1.29, 3.53], [9.63, 0.63, 4.17], [6.99, 3.79, 10.26], [7.73, 7.57, 5.92], [8.65, 10.46, 10.0], [5.65, 4.89, 7.43], [6.21, 9.67, 7.9], [4.26, 7.68, 5.74], [8.14, 8.89, 2.44]], "O": [[7.92, 3.04, 1.43], [4.2, 3.47, 6.66], [6.85, 3.74, 6.11], [0.49, 6.72, 1.13], [8.01, 0.29, 1.35], [4.1, 6.58, 1.67], [4.09, 9.34, 0.48], [9.32, 3.63, 7.45], [8.43, 1.09, 5.83], [0.02, 1.21, 10.55], [10.06, 9.38, 8.86], [6.84, 9.56, 9.89], [8.33, 2.01, 9.65], [6.2, 3.11, 8.49], [2.46, 7.37, 9.86], [9.5, 6.7, 9.64], [1.93, 2.4, 2.43], [2.52, 1.01, 0.51], [3.69, 2.21, 9.33], [5.09, 0.75, 2.15], [9.03, 6.07, 6.46], [10.09, 4.92, 3.81], [7.88, 6.08, 1.06], [2.51, 2.33, 4.99], [9.15, 4.27, 10.0], [2.69, 8.77, 5.42], [0.57, 7.21, 4.84], [7.63, 7.39, 3.84], [1.1, 0.35, 3.48], [7.23, 4.74, 3.26], [1.63, 3.26, 8.18], [7.4, 7.99, 8.03], [9.18, 8.91, 6.09], [0.85, 9.55, 1.1], [5.19, 7.28, 9.81], [3.15, 9.9, 2.97], [0.33, 0.17, 5.73], [3.31, 5.94, 6.2], [1.38, 4.37, 5.93], [6.03, 1.07, 6.94], [6.02, 6.5, 6.32], [10.41, 2.51, 4.66], [2.7, 1.12, 7.24], [9.88, 9.26, 3.39], [4.68, 0.03, 8.87], [2.32, 7.7, 2.67], [2.6, 4.98, 0.44], [8.1, 0.16, 8.03], [7.58, 10.36, 3.7], [6.91, 2.07, 3.83], [5.56, 4.85, 0.58], [10.53, 4.07, 1.35], [4.75, 0.52, 4.85], [4.95, 7.92, 3.77], [7.17, 5.45, 8.83], [6.38, 9.21, 5.86], [8.93, 8.63, 0.52], [0.07, 1.23, 7.92], [4.44, 8.48, 7.62], [3.92, 5.16, 8.63], [2.03, 9.75, 9.17], [10.01, 1.78, 2.32], [4.53, 3.03, 3.68], [4.98, 5.34, 4.2], [0.63, 5.75, 8.01], [5.99, 2.09, 0.36], [2.04, 4.82, 3.29], [6.38, 8.09, 1.57]], "Ti": [[2.15, 5.98, 1.86], [4.18, 5.78, 10.43], [0.47, 3.39, 3.09], [2.21, 4.9, 7.69], [10.58, 5.67, 5.32], [4.32, 1.82, 7.66], [9.59, 5.68, 0.66], [1.04, 0.72, 1.63], [4.07, 8.51, 2.23], [6.26, 3.78, 4.32], [9.38, 5.3, 8.19], [6.81, 1.5, 2.03], [3.6, 8.69, 9.33], [9.76, 10.21, 7.14], [6.47, 0.43, 5.09], [9.5, 2.67, 0.57]]}}, "density": {"method": "The volume that VASP's r²SCAN+rVV10 gave after the learned potential's quench.", "known_error": "It was 4% from the measured density (root mean square) in 45 oxide glasses and dense films.", "g_per_cm3": 7.1}, "thermal_conductivity": {"method": "Calculated by the harmonic theory of Allen and Feldman, in r²SCAN+rVV10 without spin, by our plane-wave PAW DFT code. That relaxed the cell's atoms again at its volume, to 0.003 eV/Å, and found its force constants by perturbation theory, at 500 eV and Γ. They were interpolated to 4×4×4 wavevectors, with the long-ranged forces of the Born charges. A mode's diffusivity sums its couplings to the others by the heat flux, and we gave that sum's delta function a Gaussian's standard deviation of 1.2 meV, which is four spacings of the lower half of the modes. The modes have Bose–Einstein statistics, and the structure is frozen at every temperature. Anharmonicity, the long free paths of sound waves, any electrons' heat and a film's interfaces are left out.", "known_error": "It usually reads low, and it failed its check on films. For about 55 bulk oxide glasses at room temperature, it gave a median 0.8 of the measured value, and 0.65 to 1.1 for eight in ten. About a quarter of those were measured as diffusivities, which we multiplied by our own heat capacities. For 19 oxide and nitride films the median was 0.8 too, but that range was 0.5 to 1.6, and it predicted the changes between one laboratory's films no better than assuming none. In–Zn and In–Ga–Zn oxides read 0.45 to 0.75, and no oxide of Hf or Zr could be checked. Other temperatures are nearly unchecked, and the cold values can be much lower still, as Si₃N₄'s was at 100 K.", "cautions": ["Some of these results are doubtful; see the notes after them."], "at_300_k_w_per_m_k": 0.946, "along_x_y_and_z_at_300_k_w_per_m_k": [0.943, 0.906, 0.99], "by_temperature_w_per_m_k": {"100 K": 0.425, "150 K": 0.613, "200 K": 0.76, "250 K": 0.868, "300 K": 0.946, "400 K": 1.05, "500 K": 1.1, "600 K": 1.14}, "notes_on_the_results": {"cautions": ["In this cell, some interpolated modes away from Γ are imaginary, and are left out."]}}, "dielectric_response": {"method": "Perturbation theory in r²SCAN+rVV10 by our DFT code, on a shifted 2×2×2 mesh, with the ions' part from the harmonic modes at Γ. One soft mode can dominate that part in a cell.", "known_error": "These weren't themselves checked against measurements. In 356 oxide cells both constants were a median 2% above those of a method in VASP, whose static constant erred by about 25% against measured oxides. That one was 1.6 to 1.8 times too high for five of nine films with much La or Zr, and only 0.4 to 0.6 of the four highest measured constants, those of Nb₂O₅, SrTa₂O₆, LaLuO₃ and a bismuth borate.", "electronic_dielectric_constant": 4.96, "static_dielectric_constant": 26.7, "mean_born_charges_e": {"Hf": 5.28, "O": -2.54, "Ti": 4.85}}, "run_times": ["r²SCAN+rVV10 relaxation, perturbation theory with a field and Allen–Feldman sums in our DFT code (102 atoms): 666 s on 16 vCPUs (AMD EPYC)."]}